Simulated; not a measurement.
{"formula": "AgPdSn2F11", "space_group": "C2/m", "property": "Bader charges", "method": {"name": "r²SCAN, with Bader's analysis of the density", "program": "our DFT code", "known_error": "In our tests on over 100 crystals, our DFT code's and VASP's mean charges of an element differed by 0.01 e in the median, and by about 0.3 e at most, in perchlorates, where our DFT code's match a calculation with all the electrons."}, "notes": ["A Bader charge is not an oxidation state: in a salt it's usually smaller, and in an alloy it also counts how the atoms share the space.", "Our own script averages the atoms' charges, and gives any maximum of the density on a bond between two like atoms of a non-metal or metalloid to those atoms.", "The values leave out spin–orbit coupling.", "The remaining notes are on the crystal's structure and ground state.", "r²SCAN can choose the wrong magnetic order, or give one to a crystal that really has none."], "caution": "The crystal's structure or ground state is in some doubt; see the notes after the results.", "structure": {"cell": {"a": 9.207, "b": 6.917, "c": 7.738, "beta": 114.21}, "sites": [["Ag", "2a", 0, 0, 0], ["Pd", "2c", 0, 0, 0.5], ["Sn", "4i", 0.491, 0, 0.7629], ["F", "2d", 0, 0.5, 0.5], ["F", "4g", 0, 0.336, 0], ["F", "4i", 0.2587, 0, 0.666], ["F", "4i", 0.2802, 0, 0.1246], ["F", "8j", 0.0234, 0.215, 0.3084]], "relaxed_in": "r²SCAN", "starting_structure": "a calculated one from the Open Quantum Materials Database"}, "values": {"mean_charges_e": {"Ag": 0.87, "Pd": 1.43, "Sn": 2.86, "F": -0.73}, "mean_basin_volumes_Å3": {"Ag": 19.1, "Pd": 15.2, "Sn": 9.0, "F": 15.1}}, "ground_state": {"method": "r²SCAN", "program": "our DFT code", "energy_above_hull_meV_per_atom": 23, "magnetic_order": "antiferromagnetic"}, "notes_on_the_results": {"notes": ["The basins leave out 3% of the cell, where the density is under 0.001 electrons per bohr³.", "The remaining notes are on the crystal's structure and ground state.", "Without a U, the gap in r²SCAN of a compound with moments on an open d shell can be several times too narrow."]}, "run_times": {"this_property": ["Our DFT code, r²SCAN single point with Bader charges (30 atoms, 96 k-points, spin-polarised): 44 s on 16 vCPUs (AMD EPYC)."]}}